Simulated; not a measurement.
{"formula": "BiZn2ScO6", "space_group": "R3", "property": "lattice thermal conductivity", "of": {"temperature_K": 300}, "method": {"name": "the phonons' Boltzmann equation with three-phonon, four-phonon and isotope scattering, and wave-like tunnelling between branches, on forces from r²SCAN", "program": "The DFT code, phono3py 4.13 and FourPhonon 1.3, with our own scripts for the force constants", "known_error": "In our test of r²SCAN near 300 K on 44 crystals that are bonded in three dimensions, it lay typically 13% above single crystals' measured values and 50% above polycrystals', and one in ten was off by a factor of 2."}, "notes": ["The crystal is taken as perfectly ordered, and any mixing of its elements on one kind of site, as in a solid solution, would usually lower the conductivity, and greatly if their masses differ widely.", "The conductivity is a mean over directions, for the perfect lattice as it is at 0 K, whether or not that survives to this temperature.", "The force constants were fitted to the forces in 142 randomly displaced supercells, with Born charges found by perturbation theory with r²SCAN.", "The strongest bonds set the cubic forces' share, which says little of a loosely held atom.", "The carriers' medians are weighted by the heat that each mode carries, and that of the free path needn't be the product of the other two. These medians follow whichever modes still carry the heat, so more scattering can raise them.", "Branches are counted from the lowest at each wavevector.", "The phonons' mesh has 1,089 wavevectors, and a listed mode's share of the heat is that of all its equivalent wavevectors together. The modes nearest Γ also stand for the longer waves that the mesh misses, so their shares, and those of the lowest frequencies, depend on the mesh. The four-phonon rates are sampled at random, so the lifetime and share of a mode that is scattered mostly that way can be far off.", "Tunnelling between branches is in the conductivity, and is left out of the shares of the heat and of the medians.", "An element's sites are numbered in the order in which the structure lists them.", "Wavevectors q are in the reciprocal axes of the conventional cell.", "The vibrations are calculated without spin–orbit coupling, which can shift them with such heavy atoms.", "The remaining notes are on the crystal's structure and ground state.", "The gap of an oxide of Zn, Cd, In or tetravalent Sn in r²SCAN is often half the real one."], "values": {"conductivity_W_per_m_K": 3.5, "conductivity_by_axis_W_per_m_K": {"a": 3.4, "b": 3.4, "c": 3.6}, "isotopically_pure_conductivity_W_per_m_K": 3.5, "conductivity_in_100_nm_grains_W_per_m_K": 2.3, "conductivity_by_axis_within_one_100_nm_grain_W_per_m_K": {"a": 2.3, "b": 2.3, "c": 2.4}, "frequency_below_which_heat_is_carried_in_100_nm_grains_cm-1": {"50%": 60, "90%": 239}, "percent_of_heat_by_the_lowest_three_branches_in_100_nm_grains": 74, "lattice_thermal_diffusivity_mm2_per_s": 1.2, "isochoric_heat_capacity_MJ_per_m3_K": 2.84, "heat_carriers": {"median_free_path_nm": 47, "median_speed_km_per_s": 3.0, "median_lifetime_ps": 12, "percent_of_heat_capacity_that_carries_half_the_heat": 0.27}, "frequency_below_which_heat_is_carried_cm-1": {"50%": 46, "90%": 163}, "percent_of_heat_by_frequency_cm-1": {"0 to 50": 53, "50 to 100": 31, "100 to 150": 5, "150 to 200": 4, "200 to 250": 2, "250 to 300": 2, "over 300": 3}, "percent_of_heat_by_branch": {"1": 19, "2": 35, "3": 29, "4": 2, "5": 1, "6": 1, "7 to 30": 12}, "modes_that_carry_the_most_heat": [{"branch": 3, "at": "q = (1/11, 0, 0)", "equivalent_wavevectors": 6, "frequency_cm-1": 42, "speed_km_per_s": 6.2, "lifetime_ps": 28, "percent_of_heat": 10.7}, {"branch": 2, "at": "q = (1/11, 0, 0)", "equivalent_wavevectors": 6, "frequency_cm-1": 21, "speed_km_per_s": 3.2, "lifetime_ps": 67, "percent_of_heat": 7.0}, {"branch": 3, "at": "q = (0, 0, 1/3)", "equivalent_wavevectors": 2, "frequency_cm-1": 45, "speed_km_per_s": 5.6, "lifetime_ps": 39, "percent_of_heat": 5.7}, {"branch": 2, "at": "q = (1/11, 0, 1/3)", "equivalent_wavevectors": 6, "frequency_cm-1": 33, "speed_km_per_s": 3.1, "lifetime_ps": 42, "percent_of_heat": 4.2}, {"branch": 2, "at": "q = (0, 1/11, 1/3)", "equivalent_wavevectors": 6, "frequency_cm-1": 33, "speed_km_per_s": 3.0, "lifetime_ps": 38, "percent_of_heat": 3.6}, {"branch": 1, "at": "q = (1/11, 0, 0)", "equivalent_wavevectors": 6, "frequency_cm-1": 20, "speed_km_per_s": 3.0, "lifetime_ps": 39, "percent_of_heat": 3.6}, {"branch": 3, "at": "q = (0, 1/11, 1/3)", "equivalent_wavevectors": 6, "frequency_cm-1": 60, "speed_km_per_s": 5.4, "lifetime_ps": 11, "percent_of_heat": 3.4}, {"branch": 3, "at": "q = (1/11, 0, 1/3)", "equivalent_wavevectors": 6, "frequency_cm-1": 59, "speed_km_per_s": 5.3, "lifetime_ps": 10.0, "percent_of_heat": 3.0}], "heat_capacity_weighted_anharmonic_linewidth_percent_of_frequency": 3.3, "cubic_forces_at_classical_thermal_displacements_percent_of_harmonic": 17, "four_phonon_percent_of_heat_carrying_phonons_scattering": 16, "tunnelling_percent_of_conductivity": 11}, "structure": {"cell": {"a": 5.319, "c": 14.277}, "sites": [["Bi", "3a", 0, 0, 0], ["Zn", "3a", 0, 0, 0.2152], ["Zn", "3a", 0, 0, 0.7145], ["Sc", "3a", 0, 0, 0.497], ["O", "9b", 0.0047, 0.3064, 0.5977], ["O", "9b", 0.0034, 0.6976, 0.0974]], "relaxed_in": "r²SCAN", "starting_structure": "a calculated one from the Alexandria database"}, "ground_state": {"method": "r²SCAN", "program": "dft", "energy_above_hull_meV_per_atom": 32, "magnetic_order": "none"}, "notes_on_the_results": {"notes": ["The conductivity would be 18% higher without four-phonon scattering, and unchanged in the relaxation-time approximation.", "Our own correction for the longest sound waves, which phono3py's mesh samples poorly, gives 17% of the conductivity.", "The grains' walls are taken to scatter every phonon. The conductivity in grains includes 0.40 W/(m K) of tunnelling, which was calculated again with the walls' scattering added to the modes' widths. The values by axis within one grain include tunnelling.", "Tunnelling isn't calculated again for the mean values without four-phonon scattering and with one isotope of each element, but is held at 0.40 W/(m K).", "By the fitted force constants, the lowest optical mode at Γ is 102 cm⁻¹, moving the atoms mostly along c, with 83% of its kinetic energy on Zn (65% on Zn2 and 18% on Zn1) and 12% on Bi; and the lowest mode of the waves that double the cell, at q = (0, 1/2, 1), is 68 cm⁻¹, with 43% of its kinetic energy on Bi, 39% on Zn (20% on Zn2 and 19% on Zn1) and 15% on O. A mode can be low because its atoms are heavy, so these shares needn't show which atom is held most loosely.", "A separate calculation of its harmonic spectrum, by frozen waves, found no imaginary mode at its own wavevectors."]}, "run_times": {"this_property": ["Drawing of randomly displaced supercells: 2 s on 4 vCPUs (AMD EPYC).", "r²SCAN single point, 46 runs: from 6 s to 21 s (both of those: 50 atoms, 12 k-points) on 16 vCPUs, summing to 8.7 min.", "r²SCAN single point, 100 runs: from 17 s (40 atoms, 9 k-points) to 42 s (50 atoms, 9 k-points) on 4 vCPUs (Intel Xeon), summing to 44 min.", "r²SCAN DFPT permittivity and Born charges with their ground state (10 atoms, 5×5×5 k-mesh, further k-points of its own for the field's response): 25 s on 16 vCPUs (Intel Xeon).", "phono3py and FourPhonon, phonon Boltzmann transport with three-phonon scattering and randomly sampled four-phonon processes, after a fit of force constants to given forces (10 atoms, 1,089 three-phonon q-points): 4.5 min on 16 vCPUs (AMD EPYC).", "Together these used 6.6 vCPU-hours."]}}